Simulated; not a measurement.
{"formula": "Cu3NbSe4", "space_group": "P-43m", "property": "relaxed structure and ground state", "method": {"name": "SCAN", "program": "VASP 6.6.1", "in_general": "The crystal is relaxed with density functional theory in VASP, a plane-wave PAW code, using SCAN, a meta-GGA functional, with spin. DFT starts from a learned potential's guess (PET-MAD or PET-OMat) where that lies near the starting structure, and from the starting structure too where the guess goes far. A few collinear magnetic orders are tried wherever a moment survives, and the relaxation keeps the starting symmetry unless such an order lowers it. All this is at 0 K, for perfectly ordered crystals, without zero-point energy, spin–orbit coupling, a Hubbard U or long-range dispersion forces. VASP gives the energies, forces and stresses, and our own optimiser moves the atoms and the cell, with the stress corrected for the finite cutoff."}, "structure": {"cell": {"a": 5.632}, "sites": [["Cu", "3c", 0, 0.5, 0.5], ["Nb", "1b", 0.5, 0.5, 0.5], ["Se", "4e", 0.2496, 0.2496, 0.2496]], "relaxed_in": "SCAN", "starting_structure": "a calculated one from the Materials Project", "before_relaxation": {"space_group": "P-43m", "cell": {"a": 5.665}, "sites": [["Cu", "3c", 0, 0.5, 0.5], ["Nb", "1b", 0.5, 0.5, 0.5], ["Se", "4e", 0.2499, 0.2499, 0.2499]]}}, "values": {"volume_Å3_per_atom": 22.33, "density_g_per_cm3": 5.57, "formation_energy_eV_per_atom": -0.571, "band_gap_eV": 1.54, "least_direct_gap_eV": 1.98, "magnetic_order": "none"}, "notes_on_the_results": {"notes": ["Relaxed Cu₃NbSe₄: space group P-43m, 8 atoms in the primitive cell, 22.33 Å³ per atom, 5.57 g/cm³", "Neighbours: Cu has 4 Se at 2.44 Å and 2 Nb at 2.82 Å [CuSe₄ tetrahedron]. Nb has 4 Se at 2.44 Å and 6 Cu at 2.82 Å [NbSe₄ tetrahedron]. Se has 3 Cu at 2.44 Å and 1 Nb at 2.44 Å. The shortest Cu–Cu distance is 3.98 Å.", "Formation energy: −0.571 eV per atom, from fcc Cu (space group Fm-3m), bcc Nb (space group Im-3m) and trigonal Se (space group P3_121).", "Magnetism: no moments survive from a start with parallel spins.", "Band gap (SCAN): 1.54 eV, indirect, from R to X. The least direct gap is 1.98 eV, at X."]}, "run_times": {"this_calculation": ["VASP, SCAN single point, 2 runs (8 atoms): 5.4 min (108 k-points) and 8.7 min (32 k-points, spin-polarised, light settings) on 4 vCPUs (AMD EPYC).", "The learned potential PET-OMat, finite-difference Hessian to precondition DFT's relaxation (8 atoms): 10 s on 4 vCPUs (AMD EPYC).", "VASP, SCAN relaxation (8 atoms, 32 k-points, 3 steps): 3.2 min on 16 vCPUs (AMD EPYC).", "VASP, SCAN single point with band energies (8 atoms, 54 k-points, bands at 59 k-points): 13 min on 4 vCPUs (AMD EPYC).", "Together these used 2.7 vCPU-hours."]}}